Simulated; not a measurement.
{"formula": "Li6O(PO4)Br", "space_group": "F-43m", "property": "surface energy and band edges", "of": {"face": "(1 1 0)", "termination": "2 Li, with O at 0.10 Å beneath it as cut"}, "method": {"name": "r²SCAN on a slab, with HSE06 for the band edges that are marked so", "program": "dft", "known_error": "In our tests on ten faces, ionisation energies were on average 0.4 eV off in HSE06 and 0.8 in r²SCAN, and up to 1.1 and 1.7 too low (MgO), and seven faces' affinities 0.3 and 0.4 eV off on average, and up to 0.9 and 1.2; the surface energy is untested."}, "notes": ["The band edges are the crystal's own, and leave out the face's states in the gap.", "The cut parts a slightly buckled plane of atoms, and a face that ends in the whole plane can have very different values.", "The cut breaks 12.4 Li–Br (2.93 Å) and 12.4 Li–O (1.96 Å) bonds per nm², for the two new faces together.", "The slab is bare and stoichiometric. A learned potential (PET-OMat) chose its cut and starting positions, from which r²SCAN relaxed it, with its middle held. A reconstruction may have been missed.", "The remaining notes are on the crystal's structure and ground state.", "The gap in r²SCAN is typically 20 to 30% too narrow, by our tests."], "caution": "Some of these results are doubtful; see the notes after them.", "values": {"surface_energy_J_per_m2": 0.66, "ionisation_energy_eV": 6.15, "electron_affinity_eV": 0.0, "ionisation_energy_hse06_eV": 6.89, "electron_affinity_hse06_eV": -0.17, "gap_at_face_eV": 5.19, "empty_surface_states_below_conduction_bottom_eV": 0.97, "tensile_surface_stress_averaged_over_directions_N_per_m": 0.0, "outer_atoms_move_out_from_slab_middle_A": {"Li": -0.3}}, "structure": {"cell": {"a": 8.271}, "sites": [["Li", "24f", 0.2329, 0, 0], ["P", "4c", 0.25, 0.25, 0.25], ["O", "4a", 0, 0, 0], ["O", "16e", 0.3579, 0.3579, 0.3579], ["Br", "4d", 0.75, 0.75, 0.75]], "relaxed_in": "r²SCAN", "starting_structure": "a calculated one from the Materials Project", "slab": {"atoms": 78, "thickness_A": 17.5, "surface_cell": {"a": 5.85, "b": 8.27, "gamma": 90.0}}}, "ground_state": {"method": "r²SCAN", "program": "dft", "energy_above_hull_meV_per_atom": 0, "magnetic_order": "none"}, "notes_on_the_results": {"notes": ["The lowest of the face's empty states lies only 0.97 eV under the vacuum level, and so may reach well outside the face.", "The gap is wider than any in our tests, so the band edges may be off by more than in those."]}, "run_times": {"this_property": ["The learned potential PET-OMat, first guess at the structure, which DFT may not use (13 atoms): 11 s on 4 vCPUs (AMD EPYC).", "The learned potential PET-OMat, screening and relaxations of candidate slabs, 5 runs (at most 128 atoms): from 2.8 min (1 face) to 6.0 min (8 faces) on 16 vCPUs (AMD EPYC), summing to 20 min.", "r²SCAN relaxation in a fixed cell, 4 runs (6 k-points, cell with vacuum): from 19 s (78 atoms, 4 steps) to 80 s (130 atoms, 6 steps) on 16 vCPUs (AMD EPYC), summing to 2.8 min.", "r²SCAN single point, 13 runs: from 13 s (65 atoms, 16 k-points, cell with vacuum) to 5.8 min (182 atoms, 30 k-points, cell with vacuum) on 16 vCPUs (AMD EPYC), summing to 15 min.", "r²SCAN single point, 8 runs: from 9 s (13 atoms, 108 k-points) to 2.6 min (13 atoms, 1,750 k-points) on 4 vCPUs (AMD EPYC), summing to 5.2 min.", "r²SCAN single point with band energies, 2 runs (cell with vacuum): 46 s (78 atoms, 12 k-points, bands at 22 k-points) and 1.9 min (130 atoms, 8 k-points, bands at 18 k-points) on 16 vCPUs (AMD EPYC).", "r²SCAN single point with band energies (13 atoms, 4×4×4 k-mesh, bands at 1 k-point): 6 s on 4 vCPUs (AMD EPYC).", "HSE06 single point with band energies (13 atoms, 4×4×4 k-mesh, bands at 1 k-point): 13 s on 16 vCPUs (AMD EPYC).", "HSE06 single point, 2 runs (cell with vacuum): 39 s (52 atoms, 6 k-points) and 74 s (91 atoms, 3 k-points) on 16 vCPUs (AMD EPYC).", "Together these used 12 vCPU-hours.", "These runs were for 5 cuts of its faces together."]}}